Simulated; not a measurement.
{"conductor": "Os (hcp)", "space_group": "P6_3/mmc (194)", "shape": "a free-standing (0001) film", "atoms_in_the_bare_cut's_repeat": "Os19", "nominal_thickness_nm_at_r²SCAN's_lattice": 4.1, "series": ["The (0001) films of Os (hcp)"], "about": "The ballistic conductance counts the channels that are open along the current, with the atoms at rest. It's the most that this perfect periodic structure could pass, with ideal contacts, and isn't a resistivity: a real line conducts far less once it's longer than a mean free path, and roughness can scatter its surface's states most.", "method": "Plane-wave PAW DFT in VASP, in r²SCAN, PBEsol, RPBE and PBEsol+SOC, at 450 eV, with the datasets Os, about 15 Å of vacuum and no dipole correction. The structure is r²SCAN's, and in PBEsol and RPBE it's scaled evenly to that method's own bulk volume, without being relaxed again. PBEsol+SOC adds spin–orbit coupling to PBEsol's converged potential, without further self-consistency. The self-consistent run, which gives the work function, has a Gaussian smearing of 0.06 eV, and k-points that span 60 Å or more. In its fixed potential we took the bands and their slopes at 114 k-points in r²SCAN. Our own script then continued each level linearly across its cell of that mesh, found the chemical potential at 300 K, and averaged the number of open channels over the electrons' energies. The bulk's values are calculated likewise, along the same direction. The nominal thickness is that of a layer that holds the conductor's atoms at the bulk's mean volume for an atom. The excess energy is at 0 K, over as much of the bulk crystal as its atoms make. 1 fΩ m² is 10⁻¹⁵ Ω m², and one quantum is 77.5 µS.", "structure_found_by": "It's a flat cut through the crystal. It keeps r²SCAN's bulk lattice along its plane, in the shortest repeat. PBEsol relaxed all its atoms, both as cut and from a shaken start with no symmetry. The shaken one ended no lower, to within 7 meV, so r²SCAN then relaxed the other. Longer repeats and other packings weren't searched, so it needn't be the lowest form, and a real film might reconstruct or break up. r²SCAN's relaxation has 0.1 eV of smearing, and k-points that span 40 Å or more. With those it also tried a start with parallel moments and one with mixed signs, and larger moments where a start didn't settle. No moment of 0.1 μB stayed that lowers the cell by 3 meV, so the final runs start with no spin.", "tests": "Our sums gave free electrons' exact conductance within 1% in one, two and three dimensions, but they can miscount at a node or a small gap, usually upwards, unless the mesh there is very fine. Several metals' bulk conductances are within about 1% of those that a second code, our DFT code, gave by another method, and CoSi's and CuAl2's within 3%. A finer mesh moved most tested bulks' by at most about 1%. In seven films, of Cu, Ru, Mo, NiAl, MoP, CoSi and NbAs, a cutoff of 600 eV, 5 Å more vacuum, denser k-points or a finer mesh for the bands moved r²SCAN's conductance by at most 1.1%, its excess energy by 0.4% and its work function by 0.03 eV (0.7%). ", "lab_check": "The conductance hasn't been checked against measurements. The work functions missed our check, on 24 clean faces of ten elements, in films of 1.5 nm or more, against Derry, Kern and Worth's recommended values (as arXiv:1902.07811 quotes them). On average r²SCAN's were 0.28 eV (5.9%) off, PBEsol's 0.20 eV (4.2%) and RPBE's 0.41 eV (8.7%), mostly too low, where our mark was 5%. Their changes between faces were 38 to 43% off, against a mark of 35%, though about 89% had the right sign.", "doubts": ["Some of these results are doubtful; see the notes after them."], "results": {"r²SCAN": {"ballistic_conductance_along": {"[11-20]": {"in_quanta_of_2e2_over_h_per_nm_of_width": 64.2, "per_area_of_the_cross_section_per_fOhm_m2": 1.21, "the_bulk's_per_fOhm_m2": 1.17, "over_the_bulk's": 1.03, "quanta_with_the_chemical_potential_shifted_by_eV": {"-0.2": 62.6, "-0.1": 63.3, "+0.1": 65.8, "+0.2": 67.6}, "conductivity_over_the_bulk's_if_all_states_had_one_lifetime": 0.978}, "[1-100]": {"in_quanta_of_2e2_over_h_per_nm_of_width": 62.4, "per_area_of_the_cross_section_per_fOhm_m2": 1.18, "the_bulk's_per_fOhm_m2": 1.12, "over_the_bulk's": 1.05, "quanta_with_the_chemical_potential_shifted_by_eV": {"-0.2": 62.0, "-0.1": 62.2, "+0.1": 63.8, "+0.2": 65.1}, "conductivity_over_the_bulk's_if_all_states_had_one_lifetime": 0.978}}, "density_of_states_at_the_chemical_potential_per_eV_and_atom_of_the_conductor": 0.633, "the_bulk's_density_of_states": 0.577, "work_function_eV": 5.35, "excess_energy_eV_per_atom": 0.136, "excess_energy_per_nominal_surface_J_m2": 3.19}, "PBEsol": {"lengths_scaled_by": 0.9967, "ballistic_conductance_along": {"[11-20]": {"in_quanta_of_2e2_over_h_per_nm_of_width": 64.9, "per_area_of_the_cross_section_per_fOhm_m2": 1.23, "the_bulk's_per_fOhm_m2": 1.19, "over_the_bulk's": 1.04, "quanta_with_the_chemical_potential_shifted_by_eV": {"-0.2": 63.3, "-0.1": 64.0, "+0.1": 66.3, "+0.2": 68.2}, "conductivity_over_the_bulk's_if_all_states_had_one_lifetime": 0.979}, "[1-100]": {"in_quanta_of_2e2_over_h_per_nm_of_width": 63.0, "per_area_of_the_cross_section_per_fOhm_m2": 1.19, "the_bulk's_per_fOhm_m2": 1.14, "over_the_bulk's": 1.05, "quanta_with_the_chemical_potential_shifted_by_eV": {"-0.2": 62.6, "-0.1": 62.9, "+0.1": 64.1, "+0.2": 65.6}, "conductivity_over_the_bulk's_if_all_states_had_one_lifetime": 0.979}}, "density_of_states_at_the_chemical_potential_per_eV_and_atom_of_the_conductor": 0.647, "the_bulk's_density_of_states": 0.59, "work_function_eV": 5.43, "excess_energy_eV_per_atom": 0.143, "excess_energy_per_nominal_surface_J_m2": 3.38}, "RPBE": {"lengths_scaled_by": 1.0085, "ballistic_conductance_along": {"[11-20]": {"in_quanta_of_2e2_over_h_per_nm_of_width": 64.1, "per_area_of_the_cross_section_per_fOhm_m2": 1.2, "the_bulk's_per_fOhm_m2": 1.17, "over_the_bulk's": 1.03, "quanta_with_the_chemical_potential_shifted_by_eV": {"-0.2": 62.6, "-0.1": 63.3, "+0.1": 65.8, "+0.2": 67.7}, "conductivity_over_the_bulk's_if_all_states_had_one_lifetime": 0.967}, "[1-100]": {"in_quanta_of_2e2_over_h_per_nm_of_width": 62.2, "per_area_of_the_cross_section_per_fOhm_m2": 1.16, "the_bulk's_per_fOhm_m2": 1.12, "over_the_bulk's": 1.04, "quanta_with_the_chemical_potential_shifted_by_eV": {"-0.2": 61.9, "-0.1": 62.2, "+0.1": 63.7, "+0.2": 65.2}, "conductivity_over_the_bulk's_if_all_states_had_one_lifetime": 0.967}}, "density_of_states_at_the_chemical_potential_per_eV_and_atom_of_the_conductor": 0.683, "the_bulk's_density_of_states": 0.629, "work_function_eV": 5.15, "excess_energy_eV_per_atom": 0.12, "excess_energy_per_nominal_surface_J_m2": 2.77}, "PBEsol+SOC": {"lengths_scaled_by": 0.9967, "ballistic_conductance_along": {"[11-20]": {"in_quanta_of_2e2_over_h_per_nm_of_width": 62.3, "per_area_of_the_cross_section_per_fOhm_m2": 1.18, "the_bulk's_per_fOhm_m2": 1.13, "over_the_bulk's": 1.05, "quanta_with_the_chemical_potential_shifted_by_eV": {"-0.2": 60.0, "-0.1": 60.6, "+0.1": 63.7, "+0.2": 64.9}, "conductivity_over_the_bulk's_if_all_states_had_one_lifetime": 0.975}, "[1-100]": {"in_quanta_of_2e2_over_h_per_nm_of_width": 60.7, "per_area_of_the_cross_section_per_fOhm_m2": 1.15, "the_bulk's_per_fOhm_m2": 1.09, "over_the_bulk's": 1.05, "quanta_with_the_chemical_potential_shifted_by_eV": {"-0.2": 59.4, "-0.1": 59.7, "+0.1": 61.8, "+0.2": 62.5}, "conductivity_over_the_bulk's_if_all_states_had_one_lifetime": 0.975}}, "density_of_states_at_the_chemical_potential_per_eV_and_atom_of_the_conductor": 0.657, "the_bulk's_density_of_states": 0.603}}, "agreement_on_the_conductance_per_area": {"[11-20]": {"range_across_methods_as_percent_of_their_mean": 4, "it_is": "within 3% of the bulk's in at least one method"}, "[1-100]": {"range_across_methods_as_percent_of_their_mean": 4, "it_is": "above the bulk's in every method"}}, "inside_the_film": {"about": "In r²SCAN. The shares of the conductance along [11-20] weigh each state by its projections on the atoms' spheres, which favour d orbitals.", "layers": 19, "spacings_of_the_top_layers_in_the_bulk_and_here_A": [[2.16, 2.077], [2.16, 2.159], [2.16, 2.18]], "percent_of_the_conductance_by_layer_from_the_top": [["Os", 7.4], ["Os", 4.7], ["Os", 5.1], ["Os", 5.1], ["Os", 5.0], ["Os", 4.9], ["Os", 5.1], ["Os", 5.1], ["Os", 5.1], ["Os", 5.1], ["Os", 5.1], ["Os", 5.1], ["Os", 5.1], ["Os", 4.9], ["Os", 5.0], ["Os", 5.1], ["Os", 5.1], ["Os", 4.7], ["Os", 7.4]], "surface_states": {"about": "States with over three quarters of their weight within 5 Å of the outermost atoms. We haven't tested which of them are topological.", "percent_of_the_conductance": 6, "percent_of_the_atoms_that_lie_there": 32}}, "structure_in_r²SCAN": {"repeat_A": [[2.7405, 0.0, 0.0], [1.3703, 2.3734, 0.0]], "currents'_directions": {"[11-20]": [1.0, 0.0, 0.0], "[1-100]": [0.0, -1.0, 0.0]}, "atoms_A": [["Os", 1.37, 0.791, 7.582], ["Os", 2.741, 1.582, 9.659], ["Os", 1.37, 0.791, 11.818], ["Os", 2.741, 1.582, 13.999], ["Os", 1.37, 0.791, 16.15], ["Os", 2.741, 1.582, 18.305], ["Os", 1.37, 0.791, 20.471], ["Os", 2.741, 1.582, 22.629], ["Os", 1.37, 0.791, 24.788], ["Os", 2.741, 1.582, 26.95], ["Os", 1.37, 0.791, 29.112], ["Os", 2.741, 1.582, 31.271], ["Os", 1.37, 0.791, 33.429], ["Os", 2.741, 1.582, 35.595], ["Os", 1.37, 0.791, 37.75], ["Os", 2.741, 1.582, 39.901], ["Os", 1.37, 0.791, 42.082], ["Os", 2.741, 1.582, 44.241], ["Os", 1.37, 0.791, 46.318]]}, "notes_on_the_results": {"doubts": ["A start with moments didn't settle or gave no result, so a lower magnetic state may be missed."]}, "run_times": ["r²SCAN relaxation of a bulk crystal, in VASP, 2 runs (2 atoms): 18 to 80 s each on 16 vCPUs (AMD EPYC, Intel Xeon).", "r²SCAN bands of a bulk crystal, in VASP (2 atoms): 145 s on 16 vCPUs (AMD EPYC).", "PBEsol relaxation of a bulk crystal, in VASP, 2 runs (2 atoms): 9 to 31 s each on 16 vCPUs (AMD EPYC, Intel Xeon).", "PBEsol bands of a bulk crystal, in VASP (2 atoms): 44 s on 16 vCPUs (Intel Xeon).", "RPBE relaxation of a bulk crystal, in VASP, 2 runs (2 atoms): 13 to 30 s each on 16 vCPUs (AMD EPYC, Intel Xeon).", "RPBE bands of a bulk crystal, in VASP (2 atoms): 77 s on 16 vCPUs (AMD EPYC).", "PBEsol bands with spin–orbit coupling of a bulk crystal, in VASP (2 atoms): 180 s on 16 vCPUs (Intel Xeon).", "PBEsol relaxation of a film, in VASP, 2 runs (19 atoms): 1,036 to 2,903 s each on 16 vCPUs (AMD EPYC, Intel Xeon).", "r²SCAN relaxation of a film, in VASP (19 atoms): 1,723 s on 16 vCPUs (Intel Xeon).", "r²SCAN single point of a film, in VASP, 3 runs (19 atoms): 2,762 to 12,677 s each on 16 vCPUs (AMD EPYC, Intel Xeon).", "r²SCAN bands of a film, in VASP (19 atoms): 4,785 s on 16 vCPUs (AMD EPYC).", "r²SCAN single point of a bulk crystal, in VASP (2 atoms): 44 s on 16 vCPUs (Intel Xeon).", "PBEsol bands of a film, in VASP (19 atoms): 981 s on 16 vCPUs (Intel Xeon).", "PBEsol single point of a bulk crystal, in VASP (2 atoms): 14 s on 16 vCPUs (Intel Xeon).", "RPBE bands of a film, in VASP (19 atoms): 800 s on 16 vCPUs (Intel Xeon).", "RPBE single point of a bulk crystal, in VASP (2 atoms): 15 s on 16 vCPUs (AMD EPYC).", "PBEsol bands with spin–orbit coupling of a film, in VASP (19 atoms): 3,467 s on 16 vCPUs (Intel Xeon)."]}